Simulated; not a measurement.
{"formula": "NaSr2NpTe4", "space_group": "P2/m", "property": "altermagnetism and spin splitting", "method": {"name": "r²SCAN+rVV10", "program": "dft", "known_error": "Its classing of a given order agreed with a second analysis for all 137 antiferromagnets in our tests, so it is as sure as the calculated order and structure."}, "notes": ["The values leave out spin–orbit coupling.", "The remaining notes are on the crystal's structure and ground state.", "A partly filled 5f shell has several states in r²SCAN, and a calculation can end in one that is up to 0.1 eV per atom above the lowest, with another gap and another ranking of the magnetic orders.", "The moments on neptunium are the spins alone, without the orbital moment, which opposes the spin and is usually as large or larger. The real moments on neptunium, and their order, may be quite different, or they may vanish.", "With moments on an open 5f shell, the gap in r²SCAN+rVV10 was typically one to two thirds of HSE06's in our tests, both without spin–orbit coupling, which may narrow them.", "With spin–orbit coupling a gap in r²SCAN+rVV10 is usually too narrow, so it needn't be nearer the real one than the gap without.", "r²SCAN+rVV10 can choose the wrong magnetic order, or give one to a crystal that really has none."], "values": {"is_altermagnet": false, "largest_spin_moment_within_a_sphere_μB": 3.85}, "structure": {"cell": {"a": 7.966, "b": 4.621, "c": 7.964, "beta": 108.91}, "sites": [["Na", "1a", 0, 0, 0], ["Sr", "1e", 0.5, 0.5, 0], ["Sr", "1g", 0.5, 0, 0.5], ["Np", "1f", 0, 0.5, 0.5], ["Te", "2m", 0.2363, 0, 0.7428], ["Te", "2n", 0.2402, 0.5, 0.2534]], "relaxed_in": "r²SCAN+rVV10", "starting_structure": "a calculated one from the Alexandria database"}, "ground_state": {"method": "r²SCAN+rVV10", "program": "dft", "energy_above_hull_meV_per_atom": 30, "magnetic_order": "antiferromagnetic"}, "notes_on_the_results": {"notes": ["In the calculated order, spins are opposed in all of the Np–Np pairs at 4.62 Å. The real crystal's pattern can be another.", "It isn't an altermagnet, since a translation takes one spin's atoms to the other's, which makes the two spins' bands the same at every k-point. None of the orders that were searched is one."]}}